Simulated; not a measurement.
{"material": "amorphous Y₀.₆Al₀.₄O₁.₅ on GaN", "family": "amorphous insulators on GaN and silicon carbide", "design": {"channel": "GaN", "host": "Y", "guest": "Al", "share": 0.4, "nitrogen": 0}, "what": "one periodic stack of amorphous Y₀.₆Al₀.₄O₁.₅ and GaN(0001), with two interfaces", "formula": "Al18Ga120Y26H18N120O75", "method": "Quenched from the melt with the learned potential PET-MAD, and partly relaxed in r²SCAN with the channel's inner planes held. The barriers use this stack's line-up, HSE06 edges for the channel, and dielectric-dependent PBE0 edges for the vibrating glass. The channel is two mirrored halves, whose backs are capped with hydrogen and face each other across a gap.", "check_against_measurements": {"summary": "Barriers for holes were compared with 18 photoemission values from three groups, mostly of simple oxides on GaN. A change of insulator within one group's values was 0.63 eV off, against 1.03 eV for predicting no change, but among the metal oxides alone it was hardly better than predicting no change. Barriers for electrons failed the same check (1.6 eV off, no better than no change), and oxynitrides, the interface's own dipole and the other properties are unchecked.", "properties": {"barrier for holes": {"bar": "missed, with an error in a change of 0.63 eV, where 0.5 was allowed and predicting no change gives 1.03", "least_change_taken_as_resolved": "0.65 eV"}}, "failed": {"barrier for electrons": "an error in a change of 1.63 eV, against a bar of 0.50 and 1.60 for predicting no change"}}, "known_limit": "Against 12 measured cases on GaN and SiC, ten of this method's conduction edges were within about 0.8 eV, as often high as low. MgO's was about 3 eV too low, and that of an oxide of Al and Ti 1.5 eV too high. So a change in the barrier for electrons between insulators was no better than predicting none.", "caveats": ["By our own rule, a cell is partly crystallised if its cations' strongest Bragg peak is over half a perfect crystal's. Glassy ones have 0.15 to 0.4 of it, and some lie between.", "The hybrid's gaps of these glasses can miss those of real films by about 2 eV either way. Silica's is 9.9 eV against a measured 8.9 (Afanas'ev and Stesmans, 2000), and MgO's barriers on GaN are 2.3 eV for holes and 0.1 for electrons, against a measured 1.2 and 2.8 (Supardan and colleagues, 2019)."], "quench_ps": 13.8, "partly_crystallised": false, "strongest_bragg_peak_of_the_cations": 0.207, "barriers_ev": {"electrons": 1.947, "holes": 1.104}, "r2scan_gap_at_one_k_point_ev": 2.159, "largest_force_left_ev_angstrom": 0.154, "structure_from_learned_potential": {"lattice_angstrom": [[9.567, 5.524, 0.0], [-9.567, 5.524, 0.0], [0.0, 0.0, 45.595]], "sites_fractional": [["Ga", 0.0003, 0.5008, 0.6124], ["Ga", 0.1662, 0.8307, 0.6158], ["Ga", 0.9927, 0.9955, 0.6146], ["Ga", 0.1639, 0.3318, 0.6156], ["Ga", 0.3332, 0.6658, 0.6163], ["Ga", 0.3338, 0.1713, 0.6152], ["Ga", 0.4968, 0.4991, 0.6131], ["Ga", 0.6667, 0.8336, 0.6134], ["Ga", 0.5001, 0.9991, 0.6162], ["Ga", 0.6674, 0.3406, 0.615], ["Ga", 0.8301, 0.6656, 0.6144], ["Ga", 0.8324, 0.1696, 0.6143], ["N", 0.1696, 0.6681, 0.6011], ["N", 0.3329, 0.0013, 0.6026], ["N", 0.1633, 0.1649, 0.6018], ["N", 0.3286, 0.4983, 0.6011], ["N", 0.4983, 0.8336, 0.6012], ["N", 0.4986, 0.3337, 0.6003], ["N", 0.6648, 0.6664, 0.6001], ["N", 0.8304, 0.0023, 0.6006], ["N", 0.6644, 0.1697, 0.6021], ["N", 0.8336, 0.5011, 0.6002], ["N", 0.9997, 0.8307, 0.6011], ["N", 0.9998, 0.3326, 0.6003], ["Ga", 0.1679, 0.6676, 0.5583], ["Ga", 0.3334, 0.0003, 0.559], ["Ga", 0.1664, 0.1666, 0.5587], ["Ga", 0.3322, 0.5, 0.5584], ["Ga", 0.4995, 0.8335, 0.5585], ["Ga", 0.4999, 0.3332, 0.5579], ["Ga", 0.6667, 0.6667, 0.5578], ["Ga", 0.8332, 0.0004, 0.558], ["Ga", 0.6662, 0.1671, 0.5588], ["Ga", 0.8331, 0.5001, 0.5578], ["Ga", 0.0003, 0.8327, 0.5584], ["Ga", 0.0003, 0.3328, 0.5579], ["N", 0.0, 0.5, 0.5444], ["N", 0.1667, 0.8333, 0.5444], ["N", 0.0, 0.0, 0.5444], ["N", 0.1667, 0.3333, 0.5444], ["N", 0.3333, 0.6667, 0.5444], ["N", 0.3333, 0.1667, 0.5444], ["N", 0.5, 0.5, 0.5444], ["N", 0.6667, 0.8333, 0.5444], ["N", 0.5, 0.0, 0.5444], ["N", 0.6667, 0.3333, 0.5444], ["N", 0.8333, 0.6667, 0.5444], ["N", 0.8333, 0.1667, 0.5444], ["Ga", 0.0, 0.5, 0.5014], ["Ga", 0.1667, 0.8333, 0.5014], ["Ga", 0.0, 0.0, 0.5014], ["Ga", 0.1667, 0.3333, 0.5014], ["Ga", 0.3333, 0.6667, 0.5014], ["Ga", 0.3333, 0.1667, 0.5014], ["Ga", 0.5, 0.5, 0.5014], ["Ga", 0.6667, 0.8333, 0.5014], ["Ga", 0.5, 0.0, 0.5014], ["Ga", 0.6667, 0.3333, 0.5014], ["Ga", 0.8333, 0.6667, 0.5014], ["Ga", 0.8333, 0.1667, 0.5014], ["N", 0.1667, 0.6667, 0.4874], ["N", 0.3333, 1.0, 0.4874], ["N", 0.1667, 0.1667, 0.4874], ["N", 0.3333, 0.5, 0.4874], ["N", 0.5, 0.8333, 0.4874], ["N", 0.5, 0.3333, 0.4874], ["N", 0.6667, 0.6667, 0.4874], ["N", 0.8333, 1.0, 0.4874], ["N", 0.6667, 0.1667, 0.4874], ["N", 0.8333, 0.5, 0.4874], ["N", 0.0, 0.8333, 0.4874], ["N", 1.0, 0.3333, 0.4874], ["Ga", 0.1667, 0.6667, 0.4445], ["Ga", 0.3333, 1.0, 0.4445], ["Ga", 0.1667, 0.1667, 0.4445], ["Ga", 0.3333, 0.5, 0.4445], ["Ga", 0.5, 0.8333, 0.4445], ["Ga", 0.5, 0.3333, 0.4445], ["Ga", 0.6667, 0.6667, 0.4445], ["Ga", 0.8333, 1.0, 0.4445], ["Ga", 0.6667, 0.1667, 0.4445], ["Ga", 0.8333, 0.5, 0.4445], ["Ga", 0.0, 0.8333, 0.4445], ["Ga", 1.0, 0.3333, 0.4445], ["N", 0.0, 0.5, 0.4304], ["N", 0.1667, 0.8333, 0.4304], ["N", 0.0, 0.0, 0.4304], ["N", 0.1667, 0.3333, 0.4304], ["N", 0.3333, 0.6667, 0.4304], ["N", 0.3333, 0.1667, 0.4304], ["N", 0.5, 0.5, 0.4304], ["N", 0.6667, 0.8333, 0.4304], ["N", 0.5, 0.0, 0.4304], ["N", 0.6667, 0.3333, 0.4304], ["N", 0.8333, 0.6667, 0.4304], ["N", 0.8333, 0.1667, 0.4304], ["Ga", 0.0, 0.5, 0.3875], ["Ga", 0.1667, 0.8333, 0.3875], ["Ga", 0.0, 0.0, 0.3875], ["Ga", 0.1667, 0.3333, 0.3875], ["Ga", 0.3333, 0.6667, 0.3875], ["Ga", 0.3333, 0.1667, 0.3875], ["Ga", 0.5, 0.5, 0.3875], ["Ga", 0.6667, 0.8333, 0.3875], ["Ga", 0.5, 0.0, 0.3875], ["Ga", 0.6667, 0.3333, 0.3875], ["Ga", 0.8333, 0.6667, 0.3875], ["Ga", 0.8333, 0.1667, 0.3875], ["N", 0.1667, 0.6667, 0.3735], ["N", 0.3333, 1.0, 0.3735], ["N", 0.1667, 0.1667, 0.3735], ["N", 0.3333, 0.5, 0.3735], ["N", 0.5, 0.8333, 0.3735], ["N", 0.5, 0.3333, 0.3735], ["N", 0.6667, 0.6667, 0.3735], ["N", 0.8333, 1.0, 0.3735], ["N", 0.6667, 0.1667, 0.3735], ["N", 0.8333, 0.5, 0.3735], ["N", 0.0, 0.8333, 0.3735], ["N", 1.0, 0.3333, 0.3735], ["H", 0.3333, 1.0, 0.3511], ["H", 0.1667, 0.1667, 0.3511], ["H", 0.3333, 0.5, 0.3511], ["H", 0.5, 0.8333, 0.3511], ["H", 0.6667, 0.6667, 0.3511], ["H", 0.6667, 0.1667, 0.3511], ["H", 0.8333, 0.5, 0.3511], ["H", 0.0, 0.8333, 0.3511], ["H", 1.0, 0.3333, 0.3511], ["Ga", 0.9949, 0.5017, 0.9985], ["Ga", 0.1691, 0.8355, 0.9992], ["Ga", 0.006, 0.9998, 0.9998], ["Ga", 0.1774, 0.3423, 0.9956], ["Ga", 0.3316, 0.6661, 0.0009], ["Ga", 0.3334, 0.1639, 0.9994], ["Ga", 0.5046, 0.5018, 0.998], ["Ga", 0.664, 0.8337, 0.9989], ["Ga", 0.4995, 0.9959, 0.0], ["Ga", 0.6661, 0.333, 0.0001], ["Ga", 0.8402, 0.6727, 0.002], ["Ga", 0.8373, 0.1689, 0.0077], ["N", 0.1622, 0.6658, 0.0138], ["N", 0.3358, 0.9999, 0.0145], ["N", 0.1696, 0.1724, 0.0119], ["N", 0.3378, 0.5012, 0.0137], ["N", 0.4995, 0.833, 0.0148], ["N", 0.4995, 0.3319, 0.0136], ["N", 0.6694, 0.6699, 0.0133], ["N", 0.837, 0.0005, 0.0137], ["N", 0.6678, 0.1662, 0.014], ["N", 0.8295, 0.4981, 0.0145], ["N", 0.0058, 0.8378, 0.0157], ["N", 0.0068, 0.3371, 0.0125], ["Ga", 0.166, 0.6672, 0.0565], ["Ga", 0.333, 0.9996, 0.0568], ["Ga", 0.1675, 0.1683, 0.0558], ["Ga", 0.3342, 0.4998, 0.0563], ["Ga", 0.4997, 0.8331, 0.0571], ["Ga", 0.4996, 0.3335, 0.0564], ["Ga", 0.6663, 0.6666, 0.0564], ["Ga", 0.8335, 0.9977, 0.0575], ["Ga", 0.6647, 0.1665, 0.0577], ["Ga", 0.833, 0.4997, 0.057], ["Ga", 0.0015, 0.8341, 0.0575], ["Ga", 0.004, 0.3365, 0.0569], ["N", 0.0, 0.5, 0.071], ["N", 0.1667, 0.8333, 0.071], ["N", 0.0, 0.0, 0.071], ["N", 0.1667, 0.3333, 0.071], ["N", 0.3333, 0.6667, 0.071], ["N", 0.3333, 0.1667, 0.071], ["N", 0.5, 0.5, 0.071], ["N", 0.6667, 0.8333, 0.071], ["N", 0.5, 0.0, 0.071], ["N", 0.6667, 0.3333, 0.071], ["N", 0.8333, 0.6667, 0.071], ["N", 0.8333, 0.1667, 0.071], ["Ga", 0.0, 0.5, 0.1139], ["Ga", 0.1667, 0.8333, 0.1139], ["Ga", 0.0, 0.0, 0.1139], ["Ga", 0.1667, 0.3333, 0.1139], ["Ga", 0.3333, 0.6667, 0.1139], ["Ga", 0.3333, 0.1667, 0.1139], ["Ga", 0.5, 0.5, 0.1139], ["Ga", 0.6667, 0.8333, 0.1139], ["Ga", 0.5, 0.0, 0.1139], ["Ga", 0.6667, 0.3333, 0.1139], ["Ga", 0.8333, 0.6667, 0.1139], ["Ga", 0.8333, 0.1667, 0.1139], ["N", 0.1667, 0.6667, 0.128], ["N", 0.3333, 1.0, 0.128], ["N", 0.1667, 0.1667, 0.128], ["N", 0.3333, 0.5, 0.128], ["N", 0.5, 0.8333, 0.128], ["N", 0.5, 0.3333, 0.128], ["N", 0.6667, 0.6667, 0.128], ["N", 0.8333, 1.0, 0.128], ["N", 0.6667, 0.1667, 0.128], ["N", 0.8333, 0.5, 0.128], ["N", 0.0, 0.8333, 0.128], ["N", 1.0, 0.3333, 0.128], ["Ga", 0.1667, 0.6667, 0.1709], ["Ga", 0.3333, 1.0, 0.1709], ["Ga", 0.1667, 0.1667, 0.1709], ["Ga", 0.3333, 0.5, 0.1709], ["Ga", 0.5, 0.8333, 0.1709], ["Ga", 0.5, 0.3333, 0.1709], ["Ga", 0.6667, 0.6667, 0.1709], ["Ga", 0.8333, 1.0, 0.1709], ["Ga", 0.6667, 0.1667, 0.1709], ["Ga", 0.8333, 0.5, 0.1709], ["Ga", 0.0, 0.8333, 0.1709], ["Ga", 1.0, 0.3333, 0.1709], ["N", 0.0, 0.5, 0.1849], ["N", 0.1667, 0.8333, 0.1849], ["N", 0.0, 0.0, 0.1849], ["N", 0.1667, 0.3333, 0.1849], ["N", 0.3333, 0.6667, 0.1849], ["N", 0.3333, 0.1667, 0.1849], ["N", 0.5, 0.5, 0.1849], ["N", 0.6667, 0.8333, 0.1849], ["N", 0.5, 0.0, 0.1849], ["N", 0.6667, 0.3333, 0.1849], ["N", 0.8333, 0.6667, 0.1849], ["N", 0.8333, 0.1667, 0.1849], ["Ga", 0.0, 0.5, 0.2278], ["Ga", 0.1667, 0.8333, 0.2278], ["Ga", 0.0, 0.0, 0.2278], ["Ga", 0.1667, 0.3333, 0.2278], ["Ga", 0.3333, 0.6667, 0.2278], ["Ga", 0.3333, 0.1667, 0.2278], ["Ga", 0.5, 0.5, 0.2278], ["Ga", 0.6667, 0.8333, 0.2278], ["Ga", 0.5, 0.0, 0.2278], ["Ga", 0.6667, 0.3333, 0.2278], ["Ga", 0.8333, 0.6667, 0.2278], ["Ga", 0.8333, 0.1667, 0.2278], ["N", 0.1667, 0.6667, 0.2419], ["N", 0.3333, 1.0, 0.2419], ["N", 0.1667, 0.1667, 0.2419], ["N", 0.3333, 0.5, 0.2419], ["N", 0.5, 0.8333, 0.2419], ["N", 0.5, 0.3333, 0.2419], ["N", 0.6667, 0.6667, 0.2419], ["N", 0.8333, 1.0, 0.2419], ["N", 0.6667, 0.1667, 0.2419], ["N", 0.8333, 0.5, 0.2419], ["N", 0.0, 0.8333, 0.2419], ["N", 1.0, 0.3333, 0.2419], ["H", 0.3333, 1.0, 0.2643], ["H", 0.1667, 0.1667, 0.2643], ["H", 0.3333, 0.5, 0.2643], ["H", 0.5, 0.8333, 0.2643], ["H", 0.6667, 0.6667, 0.2643], ["H", 0.6667, 0.1667, 0.2643], ["H", 0.8333, 0.5, 0.2643], ["H", 0.0, 0.8333, 0.2643], ["H", 1.0, 0.3333, 0.2643], ["O", 0.1685, 0.8205, 0.6571], ["Y", 0.8145, 0.7968, 0.6879], ["O", 0.6292, 0.4855, 0.8989], ["O", 0.4151, 0.5946, 0.9098], ["O", 0.9913, 0.3804, 0.7057], ["O", 0.6358, 0.0033, 0.8309], ["O", 0.6598, 0.8966, 0.9001], ["O", 0.0055, 0.4904, 0.6526], ["O", 0.5938, 0.6173, 0.6966], ["O", 0.6541, 0.3638, 0.655], ["O", 0.2278, 0.1557, 0.7899], ["O", 0.255, 0.7246, 0.9083], ["O", 0.1926, 0.7461, 0.7918], ["Al", 0.2627, 0.9969, 0.9321], ["Y", 0.8067, 0.0536, 0.8659], ["Y", 0.1124, 0.722, 0.8762], ["O", 0.4626, 0.1727, 0.7518], ["O", 0.0117, 0.8347, 0.7051], ["Y", 0.86, 0.2727, 0.7549], ["O", 0.952, 0.1396, 0.7625], ["O", 0.2081, 0.3823, 0.9549], ["Y", 0.6552, 0.6926, 0.8875], ["O", 0.7697, 0.6167, 0.8137], ["O", 0.3186, 0.3056, 0.9091], ["Y", 0.1513, 0.0016, 0.677], ["Y", 0.1854, 0.9495, 0.806], ["Al", 0.6492, 0.4999, 0.6775], ["Y", 0.6163, 0.1912, 0.8184], ["O", 0.8091, 0.6428, 0.6544], ["O", 0.9662, 0.4812, 0.9591], ["O", 0.9818, 0.6546, 0.7547], ["Al", 0.1647, 0.2419, 0.8873], ["Al", 0.3732, 0.4425, 0.9349], ["O", 0.6746, 0.3137, 0.8595], ["Al", 0.141, 0.5001, 0.726], ["O", 0.3205, 0.6695, 0.9615], ["O", 0.8516, 0.3421, 0.7995], ["Y", 0.4149, 0.8202, 0.8154], ["O", 0.0327, 0.799, 0.8374], ["Al", 0.5278, 0.0469, 0.7476], ["O", 0.9294, 0.8959, 0.7938], ["Y", 0.1999, 0.3131, 0.765], ["O", 0.2556, 0.3936, 0.8102], ["Al", 0.2931, 0.2618, 0.8219], ["O", 0.0886, 0.4368, 0.7613], ["O", 0.5168, 0.3558, 0.7056], ["Y", 0.5454, 0.5474, 0.8111], ["Al", 0.8144, 0.6029, 0.7417], ["O", 0.5015, 0.0085, 0.9591], ["Y", 0.3507, 0.8307, 0.6908], ["O", 0.547, 0.743, 0.7877], ["Y", 0.7806, 0.9881, 0.7985], ["Y", 0.5233, 0.1829, 0.6815], ["O", 0.1688, 0.9311, 0.7556], ["Y", 0.9695, 0.9525, 0.7473], ["O", 0.9376, 0.1362, 0.8264], ["O", 0.3584, 0.6728, 0.6568], ["O", 0.3972, 0.0111, 0.8171], ["O", 0.6589, 0.8643, 0.96], ["Al", 0.9993, 0.83, 0.9407], ["O", 0.4286, 0.1023, 0.911], ["O", 0.1207, 0.8981, 0.9086], ["O", 0.49, 0.505, 0.6536], ["Y", 0.9931, 0.6341, 0.6841], ["Al", 0.5074, 0.1616, 0.9461], ["O", 0.4825, 0.5781, 0.8537], ["Al", 0.5137, 0.6826, 0.6714], ["O", 0.3803, 0.8781, 0.7448], ["O", 0.7127, 0.4364, 0.7579], ["O", 0.1469, 0.3297, 0.6572], ["O", 0.2372, 0.194, 0.8568], ["O", 0.1689, 0.6697, 0.7175], ["Al", 0.8522, 0.4095, 0.8704], ["O", 0.1806, 0.4098, 0.8763], ["O", 0.8825, 0.6839, 0.9631], ["Y", 0.0443, 0.3573, 0.8336], ["O", 0.3454, 0.1427, 0.959], ["Al", 0.5413, 0.3587, 0.7457], ["O", 0.9696, 0.9647, 0.6538], ["O", 0.5147, 0.4927, 0.9582], ["O", 0.6645, 0.8245, 0.6541], ["O", 0.8448, 0.7843, 0.9162], ["Y", 0.5324, 0.6699, 0.7415], ["Al", 0.2927, 0.0774, 0.7367], ["Y", 0.1422, 0.5298, 0.9329], ["O", 0.6536, 0.311, 0.9586], ["O", 0.6336, 0.1204, 0.7152], ["Al", 0.8759, 0.7918, 0.8263], ["O", 0.9308, 0.5313, 0.9], ["Al", 0.3387, 0.5734, 0.8726], ["O", 0.208, 0.1656, 0.7216], ["Y", 0.7759, 0.5112, 0.934], ["O", 0.8464, 0.1913, 0.6553], ["O", 0.3317, 0.0186, 0.7033], ["Y", 0.7097, 0.016, 0.6851], ["Y", 0.9382, 0.5721, 0.8019], ["O", 0.8881, 0.2745, 0.8695], ["O", 0.9922, 0.1194, 0.8978], ["O", 0.7921, 0.5526, 0.7042], ["Y", 0.8433, 0.9706, 0.9313], ["O", 0.7658, 0.7345, 0.7424], ["O", 0.7732, 0.8362, 0.8472], ["Y", 0.4689, 0.8204, 0.9309], ["O", 0.1663, 0.8583, 0.959], ["O", 0.0027, 0.9781, 0.9597], ["Al", 0.9975, 0.3409, 0.6685], ["O", 0.8501, 0.9841, 0.71], ["Y", 0.3232, 0.3582, 0.6873], ["Al", 0.1781, 0.7701, 0.7535], ["O", 0.4635, 0.4511, 0.761], ["O", 0.525, 0.8011, 0.7023], ["O", 0.4756, 0.3258, 0.8247], ["O", 0.6582, 0.0869, 0.7735], ["O", 0.5118, 0.0013, 0.6573], ["O", 0.3, 0.687, 0.8515], ["Y", 0.4747, 0.2937, 0.878], ["O", 0.3355, 0.1883, 0.6562], ["O", 0.2919, 0.4872, 0.7204], ["O", 0.9877, 0.526, 0.8451]]}, "structure_after_r2scan": {"lattice_angstrom": [[9.567, 5.524, 0.0], [-9.567, 5.524, 0.0], [0.0, 0.0, 45.595]], "sites_fractional": [["Ga", 0.0005, 0.5012, 0.6128], ["Ga", 0.1663, 0.8309, 0.6162], ["Ga", 0.9927, 0.9958, 0.6152], ["Ga", 0.164, 0.332, 0.6159], ["Ga", 0.3334, 0.6659, 0.6167], ["Ga", 0.334, 0.1717, 0.6156], ["Ga", 0.4969, 0.4993, 0.6137], ["Ga", 0.6666, 0.8337, 0.6139], ["Ga", 0.5001, 0.9992, 0.6166], ["Ga", 0.6675, 0.341, 0.6155], ["Ga", 0.8301, 0.6656, 0.615], ["Ga", 0.8327, 0.1701, 0.6148], ["N", 0.17, 0.6684, 0.6014], ["N", 0.3331, 0.0015, 0.6028], ["N", 0.1634, 0.1651, 0.602], ["N", 0.3289, 0.4986, 0.6014], ["N", 0.4986, 0.8338, 0.6014], ["N", 0.4989, 0.3344, 0.6005], ["N", 0.6648, 0.6665, 0.6004], ["N", 0.8305, 0.0025, 0.6009], ["N", 0.6647, 0.17, 0.6024], ["N", 0.8338, 0.5014, 0.6004], ["N", 0.9997, 0.831, 0.6014], ["N", 0.0001, 0.333, 0.6005], ["Ga", 0.168, 0.6676, 0.5585], ["Ga", 0.3334, 0.0002, 0.5592], ["Ga", 0.1663, 0.1667, 0.5589], ["Ga", 0.3323, 0.5, 0.5586], ["Ga", 0.4994, 0.8334, 0.5587], ["Ga", 0.4999, 0.3333, 0.5581], ["Ga", 0.6667, 0.6667, 0.558], ["Ga", 0.8331, 0.0005, 0.5582], ["Ga", 0.6661, 0.1671, 0.559], ["Ga", 0.833, 0.5001, 0.5581], ["Ga", 0.0002, 0.8327, 0.5587], ["Ga", 0.0004, 0.333, 0.5581], ["N", 0.0, 0.5, 0.5444], ["N", 0.1667, 0.8333, 0.5444], ["N", 0.0, 0.0, 0.5444], ["N", 0.1667, 0.3333, 0.5444], ["N", 0.3333, 0.6667, 0.5444], ["N", 0.3333, 0.1667, 0.5444], ["N", 0.5, 0.5, 0.5444], ["N", 0.6667, 0.8333, 0.5444], ["N", 0.5, 0.0, 0.5444], ["N", 0.6667, 0.3333, 0.5444], ["N", 0.8333, 0.6667, 0.5444], ["N", 0.8333, 0.1667, 0.5444], ["Ga", 0.0, 0.5, 0.5014], ["Ga", 0.1667, 0.8333, 0.5014], ["Ga", 0.0, 0.0, 0.5014], ["Ga", 0.1667, 0.3333, 0.5014], ["Ga", 0.3333, 0.6667, 0.5014], ["Ga", 0.3333, 0.1667, 0.5014], ["Ga", 0.5, 0.5, 0.5014], ["Ga", 0.6667, 0.8333, 0.5014], ["Ga", 0.5, 0.0, 0.5014], ["Ga", 0.6667, 0.3333, 0.5014], ["Ga", 0.8333, 0.6667, 0.5014], ["Ga", 0.8333, 0.1667, 0.5014], ["N", 0.1667, 0.6667, 0.4874], ["N", 0.3333, 1.0, 0.4874], ["N", 0.1667, 0.1667, 0.4874], ["N", 0.3333, 0.5, 0.4874], ["N", 0.5, 0.8333, 0.4874], ["N", 0.5, 0.3333, 0.4874], ["N", 0.6667, 0.6667, 0.4874], ["N", 0.8333, 1.0, 0.4874], ["N", 0.6667, 0.1667, 0.4874], ["N", 0.8333, 0.5, 0.4874], ["N", 0.0, 0.8333, 0.4874], ["N", 1.0, 0.3333, 0.4874], ["Ga", 0.1667, 0.6667, 0.4445], ["Ga", 0.3333, 1.0, 0.4445], ["Ga", 0.1667, 0.1667, 0.4445], ["Ga", 0.3333, 0.5, 0.4445], ["Ga", 0.5, 0.8333, 0.4445], ["Ga", 0.5, 0.3333, 0.4445], ["Ga", 0.6667, 0.6667, 0.4445], ["Ga", 0.8333, 1.0, 0.4445], ["Ga", 0.6667, 0.1667, 0.4445], ["Ga", 0.8333, 0.5, 0.4445], ["Ga", 0.0, 0.8333, 0.4445], ["Ga", 1.0, 0.3333, 0.4445], ["N", 0.0, 0.5, 0.4304], ["N", 0.1667, 0.8333, 0.4304], ["N", 0.0, 0.0, 0.4304], ["N", 0.1667, 0.3333, 0.4304], ["N", 0.3333, 0.6667, 0.4304], ["N", 0.3333, 0.1667, 0.4304], ["N", 0.5, 0.5, 0.4304], ["N", 0.6667, 0.8333, 0.4304], ["N", 0.5, 0.0, 0.4304], ["N", 0.6667, 0.3333, 0.4304], ["N", 0.8333, 0.6667, 0.4304], ["N", 0.8333, 0.1667, 0.4304], ["Ga", 0.0, 0.5, 0.3875], ["Ga", 0.1667, 0.8333, 0.3875], ["Ga", 0.0, 0.0, 0.3875], ["Ga", 0.1667, 0.3333, 0.3875], ["Ga", 0.3333, 0.6667, 0.3875], ["Ga", 0.3333, 0.1667, 0.3875], ["Ga", 0.5, 0.5, 0.3875], ["Ga", 0.6667, 0.8333, 0.3875], ["Ga", 0.5, 0.0, 0.3875], ["Ga", 0.6667, 0.3333, 0.3875], ["Ga", 0.8333, 0.6667, 0.3875], ["Ga", 0.8333, 0.1667, 0.3875], ["N", 0.1667, 0.6667, 0.3735], ["N", 0.3333, 1.0, 0.3735], ["N", 0.1667, 0.1667, 0.3735], ["N", 0.3333, 0.5, 0.3735], ["N", 0.5, 0.8333, 0.3735], ["N", 0.5, 0.3333, 0.3735], ["N", 0.6667, 0.6667, 0.3735], ["N", 0.8333, 1.0, 0.3735], ["N", 0.6667, 0.1667, 0.3735], ["N", 0.8333, 0.5, 0.3735], ["N", 0.0, 0.8333, 0.3735], ["N", 1.0, 0.3333, 0.3735], ["H", 0.3333, 1.0, 0.3511], ["H", 0.1667, 0.1667, 0.3511], ["H", 0.3333, 0.5, 0.3511], ["H", 0.5, 0.8333, 0.3511], ["H", 0.6667, 0.6667, 0.3511], ["H", 0.6667, 0.1667, 0.3511], ["H", 0.8333, 0.5, 0.3511], ["H", 0.0, 0.8333, 0.3511], ["H", 1.0, 0.3333, 0.3511], ["Ga", 0.9959, 0.4995, 0.9989], ["Ga", 0.1695, 0.8346, 0.9994], ["Ga", 0.0049, 0.9975, 1.0], ["Ga", 0.1784, 0.3411, 0.996], ["Ga", 0.3317, 0.6648, 0.001], ["Ga", 0.3338, 0.1626, 0.9996], ["Ga", 0.5046, 0.5004, 0.9979], ["Ga", 0.6638, 0.8319, 0.9989], ["Ga", 0.5, 0.9947, 0.0003], ["Ga", 0.6666, 0.3318, 0.9999], ["Ga", 0.8409, 0.6703, 0.0023], ["Ga", 0.8376, 0.168, 0.0075], ["N", 0.1628, 0.6651, 0.014], ["N", 0.3364, 0.9988, 0.0147], ["N", 0.1694, 0.1702, 0.0121], ["N", 0.3389, 0.5007, 0.0139], ["N", 0.4998, 0.8318, 0.0149], ["N", 0.5002, 0.3311, 0.0136], ["N", 0.67, 0.6683, 0.0133], ["N", 0.8364, 0.9991, 0.0137], ["N", 0.6682, 0.1655, 0.0141], ["N", 0.8298, 0.4959, 0.0147], ["N", 0.0062, 0.8364, 0.0159], ["N", 0.0077, 0.335, 0.013], ["Ga", 0.1661, 0.6672, 0.0564], ["Ga", 0.333, 0.9994, 0.0568], ["Ga", 0.1675, 0.1681, 0.0557], ["Ga", 0.3344, 0.4999, 0.0563], ["Ga", 0.4997, 0.833, 0.057], ["Ga", 0.4996, 0.3334, 0.0563], ["Ga", 0.6663, 0.6663, 0.0562], ["Ga", 0.8336, 0.9976, 0.0573], ["Ga", 0.6648, 0.1665, 0.0575], ["Ga", 0.8329, 0.4993, 0.057], ["Ga", 0.0015, 0.8338, 0.0575], ["Ga", 0.0041, 0.3363, 0.0568], ["N", 0.0, 0.5, 0.071], ["N", 0.1667, 0.8333, 0.071], ["N", 0.0, 0.0, 0.071], ["N", 0.1667, 0.3333, 0.071], ["N", 0.3333, 0.6667, 0.071], ["N", 0.3333, 0.1667, 0.071], ["N", 0.5, 0.5, 0.071], ["N", 0.6667, 0.8333, 0.071], ["N", 0.5, 0.0, 0.071], ["N", 0.6667, 0.3333, 0.071], ["N", 0.8333, 0.6667, 0.071], ["N", 0.8333, 0.1667, 0.071], ["Ga", 0.0, 0.5, 0.1139], ["Ga", 0.1667, 0.8333, 0.1139], ["Ga", 0.0, 0.0, 0.1139], ["Ga", 0.1667, 0.3333, 0.1139], ["Ga", 0.3333, 0.6667, 0.1139], ["Ga", 0.3333, 0.1667, 0.1139], ["Ga", 0.5, 0.5, 0.1139], ["Ga", 0.6667, 0.8333, 0.1139], ["Ga", 0.5, 0.0, 0.1139], ["Ga", 0.6667, 0.3333, 0.1139], ["Ga", 0.8333, 0.6667, 0.1139], ["Ga", 0.8333, 0.1667, 0.1139], ["N", 0.1667, 0.6667, 0.128], ["N", 0.3333, 1.0, 0.128], ["N", 0.1667, 0.1667, 0.128], ["N", 0.3333, 0.5, 0.128], ["N", 0.5, 0.8333, 0.128], ["N", 0.5, 0.3333, 0.128], ["N", 0.6667, 0.6667, 0.128], ["N", 0.8333, 1.0, 0.128], ["N", 0.6667, 0.1667, 0.128], ["N", 0.8333, 0.5, 0.128], ["N", 0.0, 0.8333, 0.128], ["N", 1.0, 0.3333, 0.128], ["Ga", 0.1667, 0.6667, 0.1709], ["Ga", 0.3333, 1.0, 0.1709], ["Ga", 0.1667, 0.1667, 0.1709], ["Ga", 0.3333, 0.5, 0.1709], ["Ga", 0.5, 0.8333, 0.1709], ["Ga", 0.5, 0.3333, 0.1709], ["Ga", 0.6667, 0.6667, 0.1709], ["Ga", 0.8333, 1.0, 0.1709], ["Ga", 0.6667, 0.1667, 0.1709], ["Ga", 0.8333, 0.5, 0.1709], ["Ga", 0.0, 0.8333, 0.1709], ["Ga", 1.0, 0.3333, 0.1709], ["N", 0.0, 0.5, 0.1849], ["N", 0.1667, 0.8333, 0.1849], ["N", 0.0, 0.0, 0.1849], ["N", 0.1667, 0.3333, 0.1849], ["N", 0.3333, 0.6667, 0.1849], ["N", 0.3333, 0.1667, 0.1849], ["N", 0.5, 0.5, 0.1849], ["N", 0.6667, 0.8333, 0.1849], ["N", 0.5, 0.0, 0.1849], ["N", 0.6667, 0.3333, 0.1849], ["N", 0.8333, 0.6667, 0.1849], ["N", 0.8333, 0.1667, 0.1849], ["Ga", 0.0, 0.5, 0.2278], ["Ga", 0.1667, 0.8333, 0.2278], ["Ga", 0.0, 0.0, 0.2278], ["Ga", 0.1667, 0.3333, 0.2278], ["Ga", 0.3333, 0.6667, 0.2278], ["Ga", 0.3333, 0.1667, 0.2278], ["Ga", 0.5, 0.5, 0.2278], ["Ga", 0.6667, 0.8333, 0.2278], ["Ga", 0.5, 0.0, 0.2278], ["Ga", 0.6667, 0.3333, 0.2278], ["Ga", 0.8333, 0.6667, 0.2278], ["Ga", 0.8333, 0.1667, 0.2278], ["N", 0.1667, 0.6667, 0.2419], ["N", 0.3333, 1.0, 0.2419], ["N", 0.1667, 0.1667, 0.2419], ["N", 0.3333, 0.5, 0.2419], ["N", 0.5, 0.8333, 0.2419], ["N", 0.5, 0.3333, 0.2419], ["N", 0.6667, 0.6667, 0.2419], ["N", 0.8333, 1.0, 0.2419], ["N", 0.6667, 0.1667, 0.2419], ["N", 0.8333, 0.5, 0.2419], ["N", 0.0, 0.8333, 0.2419], ["N", 1.0, 0.3333, 0.2419], ["H", 0.3333, 1.0, 0.2643], ["H", 0.1667, 0.1667, 0.2643], ["H", 0.3333, 0.5, 0.2643], ["H", 0.5, 0.8333, 0.2643], ["H", 0.6667, 0.6667, 0.2643], ["H", 0.6667, 0.1667, 0.2643], ["H", 0.8333, 0.5, 0.2643], ["H", 0.0, 0.8333, 0.2643], ["H", 1.0, 0.3333, 0.2643], ["O", 0.1681, 0.8218, 0.6575], ["Y", 0.8159, 0.7994, 0.6881], ["O", 0.6165, 0.4809, 0.8987], ["O", 0.4107, 0.5903, 0.9098], ["O", 0.9932, 0.3816, 0.7059], ["O", 0.6357, 0.0034, 0.8312], ["O", 0.6566, 0.8913, 0.9003], ["O", 0.0058, 0.492, 0.6529], ["O", 0.597, 0.6204, 0.6971], ["O", 0.6539, 0.365, 0.6554], ["O", 0.2269, 0.1554, 0.7903], ["O", 0.2503, 0.7201, 0.9089], ["O", 0.1939, 0.747, 0.7925], ["Al", 0.2591, 0.9972, 0.9322], ["Y", 0.8032, 0.0518, 0.8661], ["Y", 0.1091, 0.7189, 0.8763], ["O", 0.4619, 0.1734, 0.7526], ["O", 0.012, 0.836, 0.7057], ["Y", 0.8619, 0.2779, 0.7555], ["O", 0.9527, 0.1424, 0.7632], ["O", 0.2117, 0.3823, 0.9558], ["Y", 0.6509, 0.6901, 0.8863], ["O", 0.7685, 0.6162, 0.8143], ["O", 0.3137, 0.298, 0.9095], ["Y", 0.1521, 0.0024, 0.6774], ["Y", 0.1869, 0.9503, 0.8065], ["Al", 0.6503, 0.5013, 0.6782], ["Y", 0.6165, 0.1904, 0.8185], ["O", 0.8105, 0.6436, 0.655], ["O", 0.9688, 0.4727, 0.96], ["O", 0.9825, 0.6558, 0.7557], ["Al", 0.1615, 0.2371, 0.8872], ["Al", 0.3735, 0.4388, 0.9344], ["O", 0.6713, 0.3094, 0.8603], ["Al", 0.1432, 0.5019, 0.7261], ["O", 0.3197, 0.6683, 0.9618], ["O", 0.8551, 0.3435, 0.8006], ["Y", 0.414, 0.8182, 0.8162], ["O", 0.0306, 0.7968, 0.8371], ["Al", 0.5285, 0.0493, 0.748], ["O", 0.9269, 0.8978, 0.7943], ["Y", 0.1974, 0.3121, 0.7651], ["O", 0.2506, 0.3912, 0.8107], ["Al", 0.2903, 0.2614, 0.8221], ["O", 0.0904, 0.4394, 0.7614], ["O", 0.5176, 0.3576, 0.7061], ["Y", 0.5443, 0.5485, 0.8107], ["Al", 0.8151, 0.6017, 0.7424], ["O", 0.5035, 0.0075, 0.9596], ["Y", 0.3515, 0.8324, 0.6914], ["O", 0.5472, 0.7446, 0.788], ["Y", 0.7809, 0.9914, 0.7984], ["Y", 0.5236, 0.1841, 0.6819], ["O", 0.1688, 0.9313, 0.7562], ["Y", 0.9684, 0.9515, 0.7478], ["O", 0.9358, 0.1346, 0.8274], ["O", 0.359, 0.674, 0.6572], ["O", 0.3971, 0.0107, 0.8185], ["O", 0.6575, 0.861, 0.9602], ["Al", 0.9972, 0.8241, 0.9411], ["O", 0.4251, 0.0976, 0.9115], ["O", 0.1162, 0.8956, 0.9091], ["O", 0.49, 0.5063, 0.6542], ["Y", 0.9937, 0.6358, 0.6847], ["Al", 0.5066, 0.1584, 0.9462], ["O", 0.4795, 0.5872, 0.8527], ["Al", 0.5137, 0.6834, 0.672], ["O", 0.3808, 0.8804, 0.7456], ["O", 0.7133, 0.4338, 0.7582], ["O", 0.147, 0.3305, 0.6575], ["O", 0.2337, 0.1893, 0.8568], ["O", 0.1697, 0.6713, 0.7183], ["Al", 0.8488, 0.4066, 0.8712], ["O", 0.179, 0.4061, 0.8765], ["O", 0.885, 0.6772, 0.9638], ["Y", 0.0407, 0.3551, 0.8339], ["O", 0.3455, 0.1408, 0.9595], ["Al", 0.5418, 0.3592, 0.746], ["O", 0.9702, 0.9677, 0.6544], ["O", 0.5159, 0.4912, 0.9581], ["O", 0.6638, 0.8255, 0.6546], ["O", 0.8368, 0.7709, 0.9174], ["Y", 0.5356, 0.6719, 0.7419], ["Al", 0.2923, 0.0776, 0.7372], ["Y", 0.142, 0.5254, 0.9328], ["O", 0.6516, 0.3104, 0.9585], ["O", 0.6326, 0.1203, 0.7155], ["Al", 0.8745, 0.7919, 0.8262], ["O", 0.9227, 0.5298, 0.9007], ["Al", 0.334, 0.5722, 0.8724], ["O", 0.209, 0.1671, 0.7223], ["Y", 0.7647, 0.5127, 0.9333], ["O", 0.8468, 0.1925, 0.6557], ["O", 0.332, 0.02, 0.7038], ["Y", 0.7092, 0.0167, 0.6854], ["Y", 0.9415, 0.5754, 0.803], ["O", 0.8864, 0.273, 0.8708], ["O", 0.9896, 0.1154, 0.8983], ["O", 0.7932, 0.5526, 0.7049], ["Y", 0.8396, 0.9621, 0.9307], ["O", 0.766, 0.7323, 0.7436], ["O", 0.7752, 0.836, 0.8483], ["Y", 0.4657, 0.8171, 0.9307], ["O", 0.1667, 0.8592, 0.9595], ["O", 0.9967, 0.9706, 0.9602], ["Al", 0.9982, 0.3427, 0.6687], ["O", 0.8446, 0.9815, 0.7113], ["Y", 0.3224, 0.3577, 0.6877], ["Al", 0.1793, 0.7712, 0.7542], ["O", 0.4656, 0.4524, 0.7617], ["O", 0.5241, 0.8012, 0.7028], ["O", 0.4728, 0.3279, 0.8257], ["O", 0.6591, 0.0922, 0.7741], ["O", 0.5116, 0.0026, 0.6577], ["O", 0.2935, 0.6872, 0.8524], ["Y", 0.4696, 0.2865, 0.8775], ["O", 0.3362, 0.1884, 0.6566], ["O", 0.2935, 0.4879, 0.7205], ["O", 0.9849, 0.524, 0.8463]]}, "definitions": "The barrier for holes is the channel's valence edge less the insulator's, and that for electrons is the insulator's conduction edge less the channel's. By our own rule, the glass's valence edge passes over one filled level for every 20 anions, which in oxides usually puts it 0.2 to 0.7 eV under the highest, and with nitrogen can put it further. Its conduction edge passes over up to as many empty levels that are spread over fewer than ten atoms.", "run_times": ["r²SCAN and HSE06 on the channel's crystal (4 atoms): 11 s on 16 vCPUs (Intel Xeon).", "melt, quench and vibrations of the glass with PET-MAD, 6 runs (105 atoms): 1,989 to 2,184 s each on 4 vCPUs (AMD EPYC).", "r²SCAN relaxation of the glass in the DFT code, 6 runs (105 atoms): 94 to 702 s each on 16 vCPUs (AMD EPYC, Intel Xeon).", "levels of the glass in the DFT code, once with HSE06 and twice with dielectric-dependent PBE0, 6 runs (105 atoms): 182 to 399 s each on 16 vCPUs (AMD EPYC, Intel Xeon).", "melt and quench of the insulator on the channel with PET-MAD, 10 runs (287 atoms): 1,051 to 1,559 s each on 16 vCPUs (AMD EPYC).", "r²SCAN relaxation of the stack in the DFT code, 10 runs (377 atoms): 304 to 1,069 s each on 16 vCPUs (AMD EPYC, Intel Xeon)."]}